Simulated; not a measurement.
{"formula": "ScAl", "space_group": "Pm-3m", "property": "relaxed structure and ground state", "method": {"name": "r²SCAN0", "program": "dft", "in_general": "The crystal is relaxed with density functional theory in a plane-wave PAW code, using r²SCAN0, a hybrid of r²SCAN with a quarter of exact exchange, with spin. DFT starts from a learned potential's guess (PET-MAD or PET-OMat) where that lies near the starting structure, and from the starting structure too where the guess goes far. A few collinear magnetic orders are tried wherever a moment survives, and the relaxation keeps the starting symmetry unless such an order lowers it. All this is at 0 K, for perfectly ordered crystals, without zero-point energy, spin–orbit coupling, a Hubbard U or long-range dispersion forces. Here r²SCAN relaxes each crystal first and searches its magnetic orders. r²SCAN0 then relaxes it again on a coarser k-mesh, and its energy is corrected to the usual mesh by the change that r²SCAN shows between the two. In HSE06, where we tested it, that leaves an error of about 2 meV per atom in an insulator, and up to 20 in a metal. Where both functionals give a crystal no moments and a gap of over 0.15 eV, and r²SCAN shows that the coarser mesh displaces its structure, that is corrected in the same way."}, "notes": ["r²SCAN0 began from r²SCAN's result, and ran on a coarser k-mesh. Its energy is corrected to the usual mesh by the change that r²SCAN shows between the two, which in a metal leaves it uncertain by 5 to 20 meV per atom."], "values": {"volume_Å3_per_atom": 18.96, "density_g_per_cm3": 3.15, "formation_energy_eV_per_atom": -0.479, "band_gap_eV": 0.0, "magnetic_order": "none"}, "structure": {"cell": {"a": 3.36}, "sites": [["Sc", "1a", 0, 0, 0], ["Al", "1b", 0.5, 0.5, 0.5]], "relaxed_in": "r²SCAN0", "starting_structure": "a calculated one from the Materials Project", "before_relaxation": {"space_group": "Pm-3m", "cell": {"a": 3.37}, "sites": [["Sc", "1a", 0, 0, 0], ["Al", "1b", 0.5, 0.5, 0.5]]}}, "notes_on_the_results": {"notes": ["Relaxed ScAl: space group Pm-3m, 2 atoms in the primitive cell, 18.96 Å³ per atom, 3.15 g/cm³", "Neighbours: Sc has 8 Al at 2.91 Å and 6 Sc at 3.36 Å. Al has 8 Sc at 2.91 Å [cube]. The shortest Al–Al distance is 3.36 Å.", "Formation energy: −0.479 eV per atom, from hcp Sc (space group P6_3/mmc, ferromagnetic in the lowest state that our search found in r²SCAN0, unlike the real metal) and fcc Al (space group Fm-3m).", "Magnetism: no moments. No lower state with moments came from a search in r²SCAN.", "r²SCAN had relaxed the crystal to 19.14 Å³ per atom.", "Band gap (r²SCAN0): none, so it is a metal."]}, "run_times": {"this_calculation": ["r²SCAN single point, 12 runs: from 2 s (2 atoms, 256 k-points, spin-polarised) to 6 s (4 atoms, 686 k-points, spin-polarised, light settings) on 4 vCPUs, summing to 52 s.", "r²SCAN relaxation, 3 runs (2 atoms, 4 steps): from 5 s to 9 s (both of those: 2,916 k-points, spin-polarised) on 4 vCPUs (Intel Xeon 6975P-C), summing to 21 s.", "r²SCAN0 relaxation (2 atoms, 1,024 k-points, 4 steps): 82 s on 16 vCPUs (AMD EPYC).", "Together these used 27 vCPU-minutes."]}}